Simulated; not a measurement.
{"series": "Core levels after adsorption of XeF2 on hydroxylated crystalline oxides", "what_changes": "the oxide", "about": "These values are gathered from the members' own records, and the series may have further members that aren't given here. A pair of members is compared in the methods that have both. The methods disagree on it if two put it in opposite orders, each by more than any stated margin, and it's otherwise too close to tell if one is within that margin. Signs are counted likewise. A percentage is null where the mean size is within the margin. Agreement between methods doesn't show that they're right.", "quantities": [{"quantity": "F 1s binding energy from the clean face's vacuum level, in eV", "methods_and_checks": ["Plane-wave PAW DFT in VASP 6.6.1, as the difference of total energies with and without a core hole, corrected on a surface for the hole's periodic images. Each functional takes the same structure, which r²SCAN+rVV10 in our DFT code relaxed, mostly from a learned potential's proposal. Each element's binding energies are tied to one measured line, so the functionals' agreement on their size shows little, and it's their changes between members that test them. The runs have a frozen core, and on our test molecules r²SCAN's 2p shifts of Al, Si, P and S were on average 6 to 7% larger than all-electron PySCF's, by up to 0.6 eV, and some metals' were off by as large a share or more. A small shift whose initial- and final-state parts nearly cancel can be off by a larger one. A member with unlike atoms of an element gives the sort that its note names. Unless the quantity names an element, that atom can be of another element from one member to the next, as the one that binds comes first. Outside metals each face has its own zero, its vacuum level, so a change of binding energy between faces includes that of their potentials, and spectra wouldn't show it as it stands. Members can differ in their site and coverage, and their own records have the known errors."], "members": [{"member": "hydroxylated anatase TiO₂(001), with 4.7 terminal OH per nm²", "note": "1s of F in XeF2, bonded to Xe, and to Ti of the surface; its own record has a doubt; its sort is unchecked against measurements. Its energy was slow to settle, probably as electrons drifted into a level that the hole pulls down, so every functional's value may include some or all of that transfer.", "HSE06": 690.68, "PBEsol": 690.64}, {"member": "hydroxylated monoclinic ZrO₂(-111), with 4.5 bridging OH per nm²", "note": "1s of F in XeF2, bonded to Xe, and to Zr of the surface; its own record has a doubt; its sort is unchecked against measurements. Its energy was slow to settle, probably as electrons drifted into a level that the hole pulls down, so every functional's value may include some or all of that transfer.", "r²SCAN": 689.89, "HSE06": 689.97, "PBEsol": 689.93}, {"member": "hydroxylated monoclinic HfO₂(-111), with 2.3 terminal OH and 2.3 bridging OH per nm²", "note": "1s of F in XeF2, bonded to Xe, and to Hf of the surface; its own record has a doubt; its sort is unchecked against measurements. Its energy was slow to settle, probably as electrons drifted into a level that the hole pulls down, so every functional's value may include some or all of that transfer.", "HSE06": 690.59, "PBEsol": 690.57}]}, {"quantity": "shift from free XeF2's F bonded to Xe, in eV", "methods_and_checks": ["Plane-wave PAW DFT in VASP 6.6.1, as the difference of total energies with and without a core hole, corrected on a surface for the hole's periodic images. Each functional takes the same structure, which r²SCAN+rVV10 in our DFT code relaxed, mostly from a learned potential's proposal. Each element's binding energies are tied to one measured line, so the functionals' agreement on their size shows little, and it's their changes between members that test them. The runs have a frozen core, and on our test molecules r²SCAN's 2p shifts of Al, Si, P and S were on average 6 to 7% larger than all-electron PySCF's, by up to 0.6 eV, and some metals' were off by as large a share or more. A small shift whose initial- and final-state parts nearly cancel can be off by a larger one. A member with unlike atoms of an element gives the sort that its note names. Unless the quantity names an element, that atom can be of another element from one member to the next, as the one that binds comes first. Outside metals each face has its own zero, its vacuum level, so a change of binding energy between faces includes that of their potentials, and spectra wouldn't show it as it stands. Members can differ in their site and coverage, and their own records have the known errors."], "members": [{"member": "hydroxylated anatase TiO₂(001), with 4.7 terminal OH per nm²", "note": "1s of F in XeF2, bonded to Xe, and to Ti of the surface; counted from free XeF2's F bonded to Xe; its own record has a doubt; its sort is unchecked against measurements. Its energy was slow to settle, probably as electrons drifted into a level that the hole pulls down, so every functional's value may include some or all of that transfer.", "HSE06": -0.54, "PBEsol": -0.82}, {"member": "hydroxylated monoclinic ZrO₂(-111), with 4.5 bridging OH per nm²", "note": "1s of F in XeF2, bonded to Xe, and to Zr of the surface; counted from free XeF2's F bonded to Xe; its own record has a doubt; its sort is unchecked against measurements. Its energy was slow to settle, probably as electrons drifted into a level that the hole pulls down, so every functional's value may include some or all of that transfer.", "r²SCAN": -1.46, "HSE06": -1.25, "PBEsol": -1.53}, {"member": "hydroxylated monoclinic HfO₂(-111), with 2.3 terminal OH and 2.3 bridging OH per nm²", "note": "1s of F in XeF2, bonded to Xe, and to Hf of the surface; counted from free XeF2's F bonded to Xe; its own record has a doubt; its sort is unchecked against measurements. Its energy was slow to settle, probably as electrons drifted into a level that the hole pulls down, so every functional's value may include some or all of that transfer.", "HSE06": -0.63, "PBEsol": -0.89}]}, {"quantity": "shift from the substrate's own line, of a surface atom that the species has changed, in eV", "methods_and_checks": ["Plane-wave PAW DFT in VASP 6.6.1, as the difference of total energies with and without a core hole, corrected on a surface for the hole's periodic images. Each functional takes the same structure, which r²SCAN+rVV10 in our DFT code relaxed, mostly from a learned potential's proposal. Each element's binding energies are tied to one measured line, so the functionals' agreement on their size shows little, and it's their changes between members that test them. The runs have a frozen core, and on our test molecules r²SCAN's 2p shifts of Al, Si, P and S were on average 6 to 7% larger than all-electron PySCF's, by up to 0.6 eV, and some metals' were off by as large a share or more. A small shift whose initial- and final-state parts nearly cancel can be off by a larger one. A member with unlike atoms of an element gives the sort that its note names. Unless the quantity names an element, that atom can be of another element from one member to the next, as the one that binds comes first. Outside metals each face has its own zero, its vacuum level, so a change of binding energy between faces includes that of their potentials, and spectra wouldn't show it as it stands. Members can differ in their site and coverage, and their own records have the known errors."], "members": [{"member": "hydroxylated anatase TiO₂(001), with 4.7 terminal OH per nm²", "note": "2p3/2 of surface Ti bonded to 5 O, and to F of the species; its sort is unchecked against measurements", "r²SCAN": -0.08, "HSE06": -0.14, "PBEsol": -0.04}, {"member": "hydroxylated monoclinic ZrO₂(-111), with 4.5 bridging OH per nm²", "note": "3d5/2 of surface Zr bonded to 6 O, and to F of the species; its sort is unchecked against measurements", "r²SCAN": -0.15, "HSE06": -0.16, "PBEsol": -0.13}, {"member": "hydroxylated monoclinic HfO₂(-111), with 2.3 terminal OH and 2.3 bridging OH per nm²", "note": "4f7/2 of surface Hf bonded to 6 O, and to F of the species; its sort is unchecked against measurements", "r²SCAN": 0.23, "HSE06": 0.25, "PBEsol": 0.22}], "agreement": {"margin": 0.1, "all methods": {"on_each_member's_sign": {"agree": 2, "disagree": 0, "too_close_to_tell": 1}, "on_each_pair's_order": {"agree": 2, "disagree": 0, "too_close_to_tell": 1}}, "HSE06 against r²SCAN": {"on_each_member's_sign": {"agree": 2, "disagree": 0, "too_close_to_tell": 1}, "on_each_pair's_order": {"agree": 2, "disagree": 0, "too_close_to_tell": 1}, "mean_difference": -0.0167, "mean_absolute_difference_as_percent_of_the_mean_size": 19.6, "mean_absolute_difference_in_changes_between_members_as_percent_of_their_mean_size": 21.1}, "PBEsol against r²SCAN": {"on_each_member's_sign": {"agree": 2, "disagree": 0, "too_close_to_tell": 1}, "on_each_pair's_order": {"agree": 2, "disagree": 0, "too_close_to_tell": 1}, "mean_difference": 0.0167, "mean_absolute_difference_as_percent_of_the_mean_size": 15.2, "mean_absolute_difference_in_changes_between_members_as_percent_of_their_mean_size": 13.2}}}]}